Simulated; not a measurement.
{"formula": "Ba8Hf3Sb4O24", "space_group": "I4/mmm", "property": "surface energy and band edges", "of": {"face": "(1 1 2)", "termination": "half a plane of Sb, with Ba4O12 at 1.20 Å beneath it as cut"}, "method": {"name": "r²SCAN on a slab, with HSE06 for the band edges that are marked so", "program": "dft", "known_error": "In our tests on ten faces, ionisation energies were on average 0.4 eV off in HSE06 and 0.8 in r²SCAN, and up to 1.1 and 1.7 too low (MgO), and seven faces' affinities 0.3 and 0.4 eV off on average, and up to 0.9 and 1.2; the surface energy is untested."}, "notes": ["The band edges are the crystal's own, and leave out the face's states in the gap.", "The cut leaves half of one plane on each side, and a face that ends in a whole plane can have very different values.", "The cut breaks 20.2 Ba–O (2.76 to 3.11 Å) and 10.1 Sb–O (1.90 to 2.07 Å) bonds per nm², for the two new faces together.", "The slab is bare and stoichiometric. A learned potential (PET-OMat) chose its cut and starting positions, from which r²SCAN relaxed it, with its middle held. A reconstruction may have been missed.", "The values leave out spin–orbit coupling.", "The remaining notes are on the crystal's structure and ground state.", "The gap in r²SCAN is typically 20 to 30% too narrow, by our tests."], "caution": "Some of these results are doubtful; see the notes after them.", "structure": {"cell": {"a": 8.256, "c": 16.635}, "sites": [["Ba", "16m", 0.2336, 0.2336, 0.3816], ["Hf", "2a", 0, 0, 0], ["Hf", "4d", 0, 0.5, 0.25], ["Sb", "4c", 0, 0.5, 0], ["Sb", "4e", 0, 0, 0.2424], ["O", "4e", 0, 0, 0.1247], ["O", "4e", 0, 0, 0.3575], ["O", "8g", 0, 0.5, 0.1243], ["O", "8i", 0.2518, 0, 0], ["O", "8j", 0.2298, 0.5, 0], ["O", "16n", 0, 0.2468, 0.2436]], "relaxed_in": "r²SCAN", "starting_structure": "a guess, made by putting other elements into another crystal's structure, and relaxing or resizing it with learned potentials", "slab": {"atoms": 195, "thickness_A": 23.9, "surface_cell": {"a": 10.16, "b": 11.68, "gamma": 90.0}}}, "values": {"surface_energy_J_per_m2": 1.54, "ionisation_energy_eV": 5.21, "electron_affinity_eV": 1.05, "ionisation_energy_hse06_eV": 5.94, "electron_affinity_hse06_eV": 0.72, "gap_at_face_eV": 3.69, "filled_surface_states_above_valence_top_eV": 0.47, "tensile_surface_stress_averaged_over_directions_N_per_m": 0.1, "outer_atoms_move_out_from_slab_middle_A": {"Sb": {"least": -0.1, "greatest": 0.03}}}, "ground_state": {"method": "r²SCAN", "program": "dft", "energy_above_hull_meV_per_atom": 0, "magnetic_order": "none"}, "notes_on_the_results": {"notes": ["Those differ slightly, which adds to the error of any difference between the runs, and can by itself fail a check.", "Relaxing forms new O–O bonds of 1.43 Å.", "It moves O atoms by up to 1.6 Å, so the values are of a face that has rearranged, and may no longer end as it was cut."]}, "run_times": {"this_property": ["The learned potential PET-OMat, first guess at the structure, which DFT may not use (39 atoms): 11 s on 4 vCPUs (AMD EPYC).", "The learned potential PET-OMat, screening and relaxations of candidate slabs, 6 runs: from 93 s (at most 128 atoms, 1 face) to 9.6 min (at most 128 atoms, 7 faces) on 16 vCPUs, summing to 27 min.", "r²SCAN single point, 22 runs: from 27 s (78 atoms, 6 k-points, cell with vacuum) to 21 min (117 atoms, 42 k-points, cell with vacuum) on 16 vCPUs, summing to 88 min.", "r²SCAN single point, 6 runs (39 atoms): from 35 s (3×3×3 k-mesh) to 46 s (20 k-points) on 4 vCPUs, summing to 4.1 min.", "r²SCAN relaxation in a fixed cell, 4 runs (4 k-points, cell with vacuum): from 95 s (78 atoms, 9 steps) to 12 min (117 atoms, 21 steps) on 16 vCPUs, summing to 21 min.", "r²SCAN single point with band energies, 2 runs (cell with vacuum): 6.5 min (117 atoms, 12 k-points, bands at 17 k-points) and 16 min (195 atoms, 4 k-points, bands at 12 k-points) on 16 vCPUs (Intel Xeon).", "r²SCAN single point with band energies (39 atoms, 16 k-points, bands at 1 k-point): 24 s on 4 vCPUs (AMD EPYC).", "HSE06 single point with band energies (39 atoms, 16 k-points, bands at 1 k-point): 34 s on 16 vCPUs (Intel Xeon).", "HSE06 single point, 2 runs (4 k-points, cell with vacuum): 3.1 min (78 atoms) and 4.5 min (117 atoms) on 16 vCPUs.", "r²SCAN single point, 2 runs (117 atoms, cell with vacuum): 5.4 min (9 k-points) and 22 min (49 k-points) on 16 vCPUs (Intel Xeon).", "Together these used 52 vCPU-hours.", "These runs were for 7 cuts of its faces together."]}}